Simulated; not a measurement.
{"property": "how strain changes a point defect's energies", "host": "L1₂ Al3Sc", "formula": "Al3Sc", "defect": "S on a site of Al", "symbol": "S_Al", "method": "Plane-wave PAW DFT, in a supercell of 108 sites with 6×6×6 k-points, Methfessel–Paxton smearing of 0.2 eV and the defect's own symmetry, at 0 K and without vibrations, dispersion or spin–orbit coupling. It started on that site and was rattled and relaxed, and no other site was searched. PBEsol relaxed the atoms to 0.005 eV/Å without strain, and to 0.01 at each strain of the series. r²SCAN and RPBE each moved the atoms again, without strain. Each method has its own lattice and elastic constants, and its cutoff's middle is 390 eV in PBEsol, 450 eV in r²SCAN and 390 eV in RPBE. Each relaxed cell was searched for lower electronic states of that symmetry. A strained one starts from the unstrained structure and magnetic order, so another form may come lower under strain. Dipoles come from the stress less the perfect supercell's, averaged over the defect's own symmetry.", "known_error": "On about 4×4×4 k-points the main method (PBEsol, or RPBE in Fe, Co and Ni) missed 63 measured volumes of solutes and vacancies in elemental metals by just over 25% of their mean size on average, with every clear sign right, which narrowly fails a mark that was set beforehand. It was worst in iron and for both vacancies that were checked, whose contractions came out about twice the measured ones. No compound was checked. The series' departures from straight lines depend on the k-mesh, and are unsure.", "definitions": "Strain and stress are positive in tension. The conventional cell's a lies along x and its b in the plane of x and y, and tensors are listed as xx, yy, zz, yz, xz and xy. The elastic dipole is minus the formation energy's slope in the strain, with the atoms' chemical potentials fixed. The relaxation volume is that energy's slope in the pressure, where 1 Å³ is 6.24 meV/GPa. It's the crystal's change of volume at a fixed number of sites. An atom's listed neighbours are only its nearest, and may leave out bonds that are over about a tenth longer. Under biaxial strain the crystal is a film on the named plane with a free face, and under uniaxial stress a bar along the named direction with free sides, both by linear elasticity. Slopes are for the printed orientation under each equivalent plane or direction. The series takes at each sign the one that lowers the energy most, as if the defect could turn.", "notes": [], "host_crystal": {"space_group": "Pm-3m", "a_b_c_Å": {"PBEsol": [4.071, 4.071, 4.071], "r²SCAN": [4.086, 4.086, 4.086], "RPBE": [4.138, 4.138, 4.138]}, "volume_per_atom_Å3": {"PBEsol": 16.87, "r²SCAN": 17.06, "RPBE": 17.71}, "bulk_modulus_GPa": {"PBEsol": 92, "r²SCAN": 94, "RPBE": 83}, "elastic_constants_in_PBEsol_GPa": {"C11": 192, "C12": 42, "C44": 78}}, "structure_in_PBEsol": {"point_group_within_0.04_Å": "4mm", "in_words": "One S has 4 Al at 2.68 Å and 4 Sc at 2.79 Å, and lies 0.42 Å from a site of Al, which in the perfect crystal has 12 neighbours at a mean 2.88 Å.", "nearest_atoms_Å": ["S 0.00 0.00 0.00", "Al -1.71 -2.06 0.00", "Al -1.71 0.00 -2.06", "Al -1.71 0.00 2.06", "Al -1.71 2.06 0.00", "Sc 0.42 -1.95 -1.95", "Sc 0.42 -1.95 1.95", "Sc 0.42 1.95 -1.95", "Sc 0.42 1.95 1.95"]}, "Bader_charges_and_volumes_in_PBEsol": "S -1.56 e and 22.7 Å³; the perfect host's Al -0.36 e and 18.4 Å³; the perfect host's Sc +1.09 e and 12.2 Å³", "elastic_dipole_eV": {"PBEsol": [6.4, -2.1, -2.1, 0.0, 0.0, 0.0], "r²SCAN": [7.9, -2.1, -2.1, 0.0, 0.0, 0.0], "RPBE": [7.0, -1.2, -1.2, 0.0, 0.0, 0.0]}, "relaxation_volume_Å3": {"PBEsol": 1.2, "r²SCAN": 2.1, "RPBE": 3.0}, "slopes_of_the_formation_energy": {"meV_per_%_of_biaxial_strain": {"(0 0 1), (0 1 0)": {"PBEsol": -52, "r²SCAN": -66, "RPBE": -63}, "(1 0 0)": {"PBEsol": 71, "r²SCAN": 75, "RPBE": 53}}, "meV_per_%_of_strain_under_uniaxial_stress": {"[1 0 0]": {"PBEsol": -72, "r²SCAN": -86, "RPBE": -74}, "[0 1 0], [0 0 1]": {"PBEsol": 29, "r²SCAN": 31, "RPBE": 22}}}, "agreement_of_the_methods": "Each of the defect's volumes and slopes has 3 methods. Of the 5 that aren't close to zero, they agree on every sign, and their range is a median 29% of the largest size.", "series_in_PBEsol": {"hydrostatic_pressure": {"volume_change_%": [-1.5, 0.0, 1.5], "pressure_GPa": [1.42, 0.0, -1.33], "defect": {"change_in_formation_energy_meV": [9, 0, -12], "mean_distance_from_S_to_its_4_nearest_Al_Å": [2.678, 2.679, 2.68]}}, "biaxial_strain_on_(0 0 1)_unless_another_is_named": {"strain_%": [-2.0, -1.0, 0.0, 1.0, 2.0], "stress_GPa": [-4.75, -2.26, 0.0, 2.05, 3.88], "volume_change_per_unit_strain": 1.56, "defect": {"plane": ["(1 0 0)", "(1 0 0)", null, "(0 0 1)", "(0 0 1)"], "change_in_formation_energy_meV": [-194, -84, 0, -61, -137], "mean_distance_from_S_to_its_4_nearest_Al_Å": [2.641, 2.658, 2.679, 2.673, 2.672]}}, "uniaxial_stress_along_[1 0 0]_unless_another_is_named": {"strain_%": [-1.0, 0.0, 1.0], "stress_GPa": [-1.79, 0.0, 1.74], "volume_change_per_unit_strain": 0.64, "defect": {"direction": ["[0 1 0]", null, "[1 0 0]"], "change_in_formation_energy_meV": [-35, 0, -79], "mean_distance_from_S_to_its_4_nearest_Al_Å": [2.671, 2.679, 2.668]}}}, "run_times": ["PBEsol relaxation, in the DFT code (108 atoms): 34 s on 32 vCPUs (AMD EPYC 9755).", "PBEsol relaxation and search for lower states of the perfect supercell, in the DFT code (108 atoms): 32 s on 32 vCPUs (AMD EPYC).", "PBEsol relaxation and search for lower states, in the DFT code (108 atoms): 281 s on 32 vCPUs (Intel Xeon).", "PBEsol relaxations and searches for lower states under strain of the perfect supercell, in the DFT code, 5 runs (108 atoms): 64 to 221 s each on 32 vCPUs (AMD EPYC).", "PBEsol relaxations and searches for lower states under strain, in the DFT code, 3 runs (108 atoms): 313 to 602 s each on 32 vCPUs (AMD EPYC, Intel Xeon).", "r²SCAN relaxation and search for lower states of the perfect supercell, in the DFT code (108 atoms): 53 s on 32 vCPUs (AMD EPYC).", "r²SCAN relaxation and search for lower states, in the DFT code (108 atoms): 291 s on 32 vCPUs (Intel Xeon).", "RPBE relaxation and search for lower states of the perfect supercell, in the DFT code (108 atoms): 46 s on 32 vCPUs (AMD EPYC).", "RPBE relaxation and search for lower states, in the DFT code (108 atoms): 290 s on 32 vCPUs (AMD EPYC 9755)."]}